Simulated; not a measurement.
{"formula": "CsTl2CrCl6", "space_group": "P2_1/c", "property": "relaxed structure and formation energy", "method": {"name": "r²SCAN+U+rVV10 (U = 1 eV on Cr)", "program": "our DFT code", "known_error": "On oxides and halides with a U in our tests, it missed measured formation enthalpies by 0.03 eV per atom and volumes by 2% on average. Its competing phases and elements may have used any of our builds. Put on one zero, their energies agreed within 0.13 meV per atom in nine of ten, but about one magnetic run in fifty ended in another state."}, "notes": ["A learned potential took the relaxation's first steps, and DFT finished it. No distortion of lower symmetry was looked for, except any that an order of spins or orbitals brings, so the crystal may be unstable against one.", "The values with spin–orbit coupling rest on a further run, with no atom moved and the spins started along c. All the others leave it out. In our tests on six compounds, our DFT code and VASP differed by 0.01 eV per atom on average in the coupling's effect on the formation energy.", "The hull is built from a list of measured and predicted phases of these elements, in the same method. Most of those were relaxed by a learned potential and then loosely by DFT, which in a few left the potential's cell as it was.", "The energies of the metals with a U, and of O₂, F₂ and Cl₂, each have a shift that is fitted to measured formation enthalpies.", "A label such as Cl1 counts that element's sites, in the structure's order.", "The formation energy is relative to bcc Cs, hcp Tl, Cr's fitted energy and Cl₂'s fitted energy.", "Our list of phases has no other structure of this formula, so none was compared.", "In our tests on five chlorides and bromides, the gap in r²SCAN with a U was up to 1.5 eV too narrow.", "r²SCAN+U+rVV10 can choose the wrong magnetic order, or give one to a crystal that really has none."], "caution": "Some of these results are doubtful; see the notes after them.", "values": {"formation_energy_eV_per_atom": -1.495, "energy_above_hull_meV_per_atom": 49, "band_gap_eV": 2.24, "gap_is_direct": false, "least_direct_gap_eV": 2.3, "density_g_per_cm3": 4.56, "volume_Å3_per_atom": 29.35, "magnetic_order": "ferromagnetic", "kind_of_order_is_decided_in_this_method": false, "net_moment_μB_per_formula_unit": 3.0, "formation_energy_with_spin_orbit_eV_per_atom": -1.46, "band_gap_with_spin_orbit_eV": 2.22, "dimensions_of_bonding": 3, "is_polar": false, "nearest_neighbours_Å": {"Cr–Cl": 2.36, "Tl–Cl": 3.05, "Cs–Cl": 3.37}, "neighbours": {"Cs": "8 Cl (6 at 3.37 to 3.72 and 2 at 4.18 Å) and 2 Tl at 3.97 Å [2 more Cl at 4.67 Å]", "Tl": "6 Cl at 3.05 to 3.23 Å [1 more Cl at 3.76 Å]", "Cr": "6 Cl (2 at 2.36 and 4 at 2.37 Å) [CrCl₆ octahedron]", "Cl1": "1 Cr at 2.37 Å, 2 Tl at 3.12 and 3.15 Å and 1 Cs at 3.37 Å", "Cl2": "1 Cr at 2.37 Å, 2 Tl at 3.14 and 3.23 Å and 2 Cs at 3.72 and 4.18 Å", "Cl3": "1 Cr at 2.36 Å, 2 Tl at 3.05 and 3.13 Å and 1 Cs at 3.39 Å"}, "lowest_mixture_of_other_formulas": [{"formula": "Cs3Cr2Cl9", "space_group": "P6_3/mmc", "share_of_atoms": 0.467, "formation_energy_eV_per_atom": -1.889, "structure_is_from": "the Materials Project"}, {"formula": "TlCl", "space_group": "Pm-3m", "share_of_atoms": 0.3, "formation_energy_eV_per_atom": -1.158, "structure_is_from": "the Materials Project"}, {"formula": "Tl3Cr2Cl9", "space_group": "P6_3/mmc", "share_of_atoms": 0.233, "formation_energy_eV_per_atom": -1.353, "structure_is_from": "Alexandria"}], "energy_above_that_mixture_meV_per_atom": 49}, "structure": {"cell": {"a": 6.99, "b": 8.48, "c": 11.571, "beta": 121.15}, "sites": [["Cs", "2a", 0, 0, 0], ["Tl", "4e", 0.2142, 0.0566, 0.7451], ["Cr", "2d", 0.5, 0, 0.5], ["Cl", "4e", 0.1904, 0.1432, 0.4763], ["Cl", "4e", 0.2594, 0.713, 0.8782], ["Cl", "4e", 0.4456, 0.1139, 0.2992]], "relaxed_in": "r²SCAN+U+rVV10 (U = 1 eV on Cr)", "before_relaxation": {"source": "a calculated one from the Alexandria database", "space_group": "P2_1/c", "cell": {"a": 7.191, "b": 8.436, "c": 12.696, "beta": 122.42}, "sites": [["Cs", "2a", 0, 0, 0], ["Tl", "4e", 0.2096, 0.0408, 0.7261], ["Cr", "2d", 0.5, 0, 0.5], ["Cl", "4e", 0.2048, 0.1468, 0.4841], ["Cl", "4e", 0.2575, 0.7187, 0.8984], ["Cl", "4e", 0.4141, 0.1016, 0.3044]]}}, "notes_on_the_results": {"notes": ["Through its 6 Cl, Tl shares edges with 1 Tl and 2 Cr, and corners with 4 Tl (Tl–Cl–Tl 110 to 139°) and 2 Cr. Through its 6 Cl, Cr shares edges with 4 Tl, and corners with 4 Tl. That count leaves out Cs.", "The magnetic order is undecided, since the lowest states are too close to rank with confidence.", "The gap depends on the order: in r²SCAN+U+rVV10 and on the same k-points, another state, with opposed spins and no net moment, has a gap that is 0.18 eV wider.", "Occupations of the d shells' natural orbitals, out of 1 for each spin, with U = 1 eV on Cr: Cr, majority 0.99 × 2, 0.98, 0.38, 0.36 and minority 0.26, 0.25, 0.08 × 3.", "The band gap is indirect, from Γ to the zone-boundary point k = (0.5, 0.5, −0.5). Both edges of the gap belong to the majority spin. The least direct gap within one spin lies at Γ. Here k is in the reciprocal axes of the conventional cell."]}, "run_times": {"relaxation_and_ground_state": ["The learned potential PET-OMat, first guess at the structure, which DFT may not use (20 atoms): 13 s on 4 vCPUs (AMD EPYC).", "Our DFT code, r²SCAN+U+rVV10 single point, 19 runs (spin-polarised): from 8 s (20 atoms, 18 k-points, light settings) to 36 s (40 atoms, 16 k-points, light settings) on 16 vCPUs (Intel Xeon), summing to 6.5 min.", "Our DFT code, r²SCAN+U+rVV10 single point, 2 runs (20 atoms, 12 k-points, light settings): 19 s and 19 s (spin-polarised) on 4 vCPUs (Intel Xeon).", "Our DFT code, r²SCAN+U+rVV10 relaxation, 2 runs (20 atoms, 24 k-points, spin-polarised): 15 s (2 steps) and 93 s (9 steps) on 16 vCPUs (Intel Xeon).", "Our DFT code, r²SCAN+U+rVV10 single point with band energies, 4 runs (20 atoms, spin-polarised): from 14 s (12 k-points, bands at 14 k-points) to 57 s (72 k-points, bands at 54 k-points) on 16 vCPUs (Intel Xeon), summing to 2.4 min.", "Our DFT code, r²SCAN+U+rVV10+SOC single point with band energies (20 atoms, 12 k-points, bands at 14 k-points): 19 s on 16 vCPUs (AMD EPYC).", "Together these used 3.0 vCPU-hours."]}}